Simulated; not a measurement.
{"formula": "Hf3MnAl3Ge2", "space_group": "P-62m", "property": "orbital make-up of the electronic states", "method": {"name": "r²SCAN, with Löwdin's projections of the states", "program": "our DFT code", "known_error": "In our tests on 61 crystals, our DFT code and VASP agreed within 0.05 eV on a centre and 1 point on a share nine times in ten, but another choice of orbitals often changes a share by 10 to 60% of itself, and typically moves a centre by 0.1 eV, or by 0.3 for an early metal's d and 0.7 for a metal's p."}, "notes": ["Our DFT code projects the states on free atoms' orbitals, made orthogonal by Löwdin's method, and our own script averages over energy, so counts and shares are approximate.", "A shell's centre is the mean energy of the middle 80% of its filled states, over all its element's atoms, and its marks are the means around their 10% and 90% points. Its count includes its share of the bonds, so a formally empty shell has one too.", "Energies are from the Fermi level, and states are counted down to −12 eV, or −17 for Hf 5d, Al 3p, Ge 4s and Ge 4p. A shell may have gaps between its marks, so its centre is a mean and needn't be a level. Weight in a distant band can pull a mark far out, and the centre too.", "Densities of states are of both spins, and are converged to about 5%, except beside narrow peaks and in dips. Those at the Fermi level are averaged over about 0.1 eV, so beside a steep edge they take in its tail.", "The rest of the states lies in shells that aren't named, such as most elements' outer s, or in no orbital, as between the atoms. Most metals' empty p shells aren't projected on, so their neighbours' counts and shares take in part of that weight.", "These states are calculated without spin–orbit coupling, which would split Hf 5d.", "The remaining notes are on the crystal's structure and ground state.", "r²SCAN can give a metal moments that are too large, or that the real one lacks, and can choose the wrong order."], "caution": "The crystal's structure or ground state is in some doubt; see the notes after the results.", "values": {"filled_shells": {"Hf 5d": {"electrons_per_atom": 3.1, "centre_eV": -2.88, "lower_mark_eV": -7.1, "upper_mark_eV": -0.7}, "Mn 3d": {"electrons_per_atom": 6.1, "centre_eV": -1.63, "lower_mark_eV": -3.3, "upper_mark_eV": -0.7}, "Al 3p": {"electrons_per_atom": 2.2, "centre_eV": -4.24, "lower_mark_eV": -9.3, "upper_mark_eV": -1.4}, "Ge 4s": {"electrons_per_atom": 1.2, "centre_eV": -10.07, "lower_mark_eV": -11.6, "upper_mark_eV": -5.3}, "Ge 4p": {"electrons_per_atom": 3.1, "centre_eV": -4.11, "lower_mark_eV": -7.0, "upper_mark_eV": -1.8}}, "states_at_the_fermi_level_per_eV_per_atom": 0.36, "mean_states_per_eV_per_atom_in_ranges_from_the_fermi_level": {"−1.5 to 0 eV": 0.55, "−0.3 to 0 eV": 0.31, "0 to 0.3 eV": 0.44, "0 to 1.5 eV": 0.56}, "shares_at_the_fermi_level_percent": {"Hf 5d": 56, "Mn 3d": 22, "Al 3p": 10, "Ge 4p": 4, "the rest": 8}, "states_at_the_fermi_level_per_eV_per_atom_of_its_element": {"Hf 5d": 0.59, "Mn 3d": 0.71, "Al 3p": 0.11, "Ge 4s": 0.005, "Ge 4p": 0.063}}, "structure": {"cell": {"a": 6.6, "c": 3.973}, "sites": [["Hf", "3f", 0.399, 0, 0], ["Mn", "1a", 0, 0, 0], ["Al", "3g", 0.7691, 0, 0.5], ["Ge", "2d", "1/3", "2/3", 0.5]], "relaxed_in": "r²SCAN", "starting_structure": "a calculated one from the Alexandria database"}, "ground_state": {"method": "r²SCAN", "program": "our DFT code", "energy_above_hull_meV_per_atom": 60, "magnetic_order": "antiferromagnetic", "kind_of_order_is_decided_in_this_method": false}, "notes_on_the_results": {"notes": ["Within 1.5 eV of the Fermi level the density of states, per eV and atom and averaged over about 0.1 eV, is highest (0.94) at −1.35 eV. It stays above half of that from −1.83 to −0.78 eV, which reaches beyond those 1.5 eV. Within 1.5 eV of the Fermi level it is lowest (0.26) at −0.40 eV.", "The remaining notes are on the crystal's structure and ground state.", "The magnetic order is undecided, since the lowest states are too close to rank with confidence."]}, "run_times": {"this_property": ["Our DFT code, r²SCAN single point with density of states (18 atoms, 7×7×7 k-mesh, 13×13×13 k-mesh for the density of states, spin-polarised): 11 min on 16 vCPUs (AMD EPYC)."]}}